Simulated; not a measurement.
{"formula": "Y2S3", "space_group": "Pnma", "property": "point defect", "of": {"defect": "interstitial Li"}, "method": {"name": "r²SCAN supercell at one k-point, searched from several starting structures in PBEsol, corrected for its size, and set against HSE06's band edges", "program": "VASP 6.6.1, with our DFT code for the band edges and the permittivity, and pydefect 0.10.1 for the correction"}, "notes": ["Charges from +1 to −1 were calculated, in a supercell of 60 atoms whose images lie 10.5 Å apart. There, at one mean-value k-point, away from Γ, VASP relaxed eight defect structures with PBEsol, and then, with r²SCAN, the best at each charge that the defect held. A relaxation stops, often at its first step in the second functional, once it is predicted to gain under 4 meV more in the first or 8 meV in the second, and that gain is counted. One that runs out of steps may have up to 50 meV left. The size correction (after Kumagai and Oba) uses a static permittivity of 16.5 to 18.2 by axis.", "Only its likeliest places were calculated, so a lower one may have been missed. Only the nearest neighbours are listed, so longer bonds may be left out.", "The remaining notes are on the crystal's structure and ground state.", "A real form can lie above another if it is made at high pressure or temperature. DFT can also misrank two forms, as r²SCAN puts rutile above anatase, and hcp Co above bcc."], "caution": "The crystal's structure or ground state is in some doubt; see the notes after the results.", "structure": {"cell": {"a": 10.638, "b": 3.872, "c": 10.512}, "sites": [["Y", "4c", 0.0099, 0.25, 0.1869], ["Y", "4c", 0.1916, 0.25, 0.5046], ["S", "4c", 0.1188, 0.25, 0.9445], ["S", "4c", 0.273, 0.25, 0.1949], ["S", "4c", 0.4535, 0.25, 0.8729]], "relaxed_in": "r²SCAN", "starting_structure": "a calculated one from the Materials Project"}, "values": {"host_band_gap_eV": 1.45, "stable_charges": [1, 0], "transition_levels": [{"charges": "+1/0", "above_valence_band_eV": 1.43, "below_conduction_band_eV": 0.02, "kind": "shallow donor"}], "formation_energy_with_fermi_level_at_valence_band_top_eV": {"+1": -1.26, "0": 0.17}, "formation_energy_with_fermi_level_in_mid_gap_eV": -0.54, "growth_for_these_energies": {"favours_the_defect": "most", "chemical_potentials_from_elements_at_0_K_eV": {"Li": -1.39}, "in_equilibrium_with": ["solid Y₁₅S₂₂ (structure by analogy)", "solid LiYS₂ from the Materials Project"]}}, "ground_state": {"method": "r²SCAN", "program": "our DFT code", "energy_above_hull_meV_per_atom": 17, "magnetic_order": "none"}, "notes_on_the_results": {"notes": ["Aligned by the mean electrostatic potential, HSE06's valence-band top lies 0.37 eV below r²SCAN's, and its conduction-band bottom 0.08 eV above r²SCAN's, whose gap is 1.00 eV with the supercell's settings. Unless it is said below, a deep level stays put while those edges move, so its depth changes by that edge's shift.", "The level (+1/0) is shallow: no deeper state of its electron was found by a search that began in PBEsol, and a hydrogen-like model with a calculated band mass of 0.47 free-electron masses binds it by roughly 0.022 eV.", "At a charge of +1, it has 4 S at 2.23 to 2.33 Å.", "From its element at 0 K, whatever else that would form, it costs 1.39 eV less.", "With the Fermi level less than 1.26 eV above the valence-band top its energy is below zero, so it would form until it had pushed the Fermi level back.", "The remaining notes are on the crystal's structure and ground state.", "The crystal lies 17 meV per atom above another structure of this formula, one built by analogy with a form of Tm₂S₃, in space group Ia-3.", "Another structure of this formula, a measured one (COD 4030479) in space group P2_1/m, lies 7 meV per atom below the crystal.", "At its size, the gap in r²SCAN is typically 20 to 40% too narrow, by our tests, and can be under half the real one."], "on_the_method": {"known_error": "This sort of defect wasn't checked systematically, but donors' levels deeper than 0.1 eV were 0.4 eV from measured ones on average, and anion vacancies' 0.6 eV; formation energies were 0.5 eV off for Schottky and Frenkel pairs, nearly all in halides, and a like calculation of neutral oxygen vacancies was 0.8 eV off."}}, "run_times": {"this_property": ["Our DFT code, r²SCAN single point (20 atoms, 24 k-points): 11 s on 4 vCPUs (Intel Xeon).", "Our DFT code, HSE06 single point (20 atoms, 32 k-points): 57 s on 32 vCPUs (Intel Xeon).", "Our DFT code, r²SCAN single point with band energies (20 atoms, 48 k-points, bands at 4 k-points): 18 s on 4 vCPUs (Intel Xeon).", "Our DFT code, r²SCAN DFPT Γ-point phonons, permittivity and Born charges with their ground state (20 atoms, 72 k-points, further k-points of its own for the field's response): 2.7 min on 16 vCPUs (AMD EPYC).", "pydefect, finite-size charge corrections, 8 runs: 2 to 4 s each on 4 vCPUs, summing to 20 s.", "Its runs, timed or not, include those on the perfect crystal, and any on an element, but not those behind its hull of competing phases."]}}